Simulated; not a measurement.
{"formula": "Hf2S", "space_group": "P6_3/mmc", "property": "phonon-limited electrical resistivity", "method": {"name": "Harmonic phonons and their coupling to the electrons by linear response in PBEsol, with spin–orbit coupling, and then the Boltzmann equation, whose result our own script scales to the converged plasma energy", "program": "dft", "known_error": "In our tests on 16 heavy metals it gave 0.6 to 1.3 times the measured resistivities, and typically 0.85 times."}, "notes": ["The mesh of phonons stands for a supercell 12 Å wide. The electrons' smearing of 0.4 eV, with which the phonons were calculated, can hide a weak charge-density wave. For the sums over the Fermi surface, the phonons and their coupling were interpolated onto a much denser mesh.", "The resistivity that is given without an axis is the inverse of the conductivity's mean over directions, the mean free path is a mean too, and the plasma energy a root mean square.", "In our tests on 19 superconductors, which were without spin–orbit coupling, λ in PBEsol missed the value inferred from experiment by a factor of 1.4 on average.", "It's in PBEsol since the DFT code's linear response in r²SCAN doesn't take spin–orbit coupling."], "caution": "Some of these results are doubtful; see the notes after them.", "structure": {"cell": {"a": 3.381, "c": 11.74}, "sites": [["Hf", "4f", "1/3", "2/3", 0.1005], ["S", "2b", 0, 0, 0.25]], "relaxed_in": "r²SCAN", "starting_structure": "a calculated one from the Materials Project"}, "values": {"resistivity_300K_microohm_cm": 45, "resistivity_by_axis_300K_microohm_cm": {"a": 47, "c": 41}, "resistivity_rise_300K_percent_per_K": 0.36, "resistivity_77K_microohm_cm": 7.5, "resistivity_of_8nm_wire_along_best_of_three_axes_300K_microohm_cm": 61, "current_weighted_mean_free_path_300K_nm": 5.3, "drude_lifetime_300K_fs": 12, "electronic_thermal_conductivity_by_wiedemann_franz_300K_W_per_m_K": 16, "plasma_energy_eV": 3.1, "plasma_energy_by_axis_eV": {"a": 3.0, "c": 3.2}, "root_mean_square_fermi_speed_1e6_m_per_s": 0.38, "states_of_both_spins_at_fermi_level_per_eV_per_atom": 0.48, "electron_phonon_coupling_lambda": 0.32, "transport_electron_phonon_coupling": 0.38, "phonon_energy_below_which_half_of_the_transport_coupling_lies_meV": 14, "phonon_energy_below_which_half_of_the_resistivity_at_77K_lies_meV": 12}, "ground_state": {"method": "r²SCAN", "program": "dft", "energy_above_hull_meV_per_atom": 0, "magnetic_order": "none"}, "notes_on_the_results": {"notes": ["The values aren't for the structure given, but for the one to which it relaxes again in PBEsol without spin–orbit coupling, where its volume is 2.7% smaller.", "In μΩ cm, the resistivity is 1207 times the transport coupling, λ_tr, over the square of the plasma energy in eV, times 0.96 for how fully 300 K excites the phonons, and times 0.95 for the rest: the current favours the states that scatter least, and the bands change within kT of the Fermi level. The rise with temperature and the value at 77 K are by Ziman's formula, which at 77 K lay 10 to 80% above the full Boltzmann equation in our tests.", "The wire is a square one along c, the best of three directions at right angles, whose walls scatter every electron diffusely. Wires in other directions may differ: in our two tests on cubic metals, they gave up to 7% more in NiAl, and about twice as much in ReO₃.", "The mean free path isn't scaled to the converged plasma energy, and its convergence with the mesh for the Fermi surface wasn't checked. With an eighth of the points on the mesh for the Fermi surface, the resistivity comes out within 1%, and changes by up to 2% along single directions, and the wire's differs by 8%. The full mesh's density of states is within 3% of the converged one. The phonons' own mesh wasn't refined. At q = (0, 0, 0.5) and q = (0.5, 0, 0.5) in the reciprocal axes of the cell that is given, where a distortion would double the primitive cell, the phonons are merely interpolated, so an instability there could be missed."]}, "run_times": {"this_property": ["PBEsol single point, 2 runs (6 atoms): 5 s (98 k-points) and 9 s (1,125 k-points) on 4 vCPUs (AMD EPYC).", "PBEsol relaxation (6 atoms, 484 k-points, 5 steps): 11 s on 4 vCPUs (AMD EPYC).", "PBEsol+SOC DFPT electron–phonon coupling with its ground state, Boltzmann resistivity and Eliashberg equations (6 atoms, 432 k-points, 16-point q-mesh, 8,192-point fine k- and q-mesh): 2.9 h on 60 vCPUs (Intel Xeon).", "Together these used 176 vCPU-hours."]}}